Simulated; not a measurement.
{"formula": "Mg2SnGeN4", "space_group": "Pmn2_1", "property": "lattice thermal conductivity", "of": {"temperature_K": 600}, "method": {"name": "the phonons' Boltzmann equation with three-phonon, four-phonon and isotope scattering, and wave-like tunnelling between branches, on forces from r²SCAN", "program": "The DFT code, phono3py 4.13 and FourPhonon 1.3, with our own scripts for the force constants", "known_error": "In our test of r²SCAN near 300 K on 44 crystals that are bonded in three dimensions, it lay typically 13% above single crystals' measured values and 50% above polycrystals', and one in ten was off by a factor of 2."}, "notes": ["Sn and Ge are ordered here on sites with like surroundings, over which a real sample may mix them at random. The conductivity is the ordered model's. Scattering by disorder is left out, so the disordered alloy's may be several times lower, above all where it mixes unlike masses.", "The conductivity is a mean over directions, for the perfect lattice as it is at 0 K, whether or not that survives to this temperature.", "The force constants were fitted to the forces in 86 randomly displaced supercells, with Born charges found by perturbation theory with r²SCAN.", "The strongest bonds set the cubic forces' share, which says little of a loosely held atom.", "The carriers' medians are weighted by the heat that each mode carries, and that of the free path needn't be the product of the other two. These medians follow whichever modes still carry the heat, so more scattering can raise them.", "Branches are counted from the lowest at each wavevector.", "The phonons' mesh has 441 wavevectors, and a listed mode's share of the heat is that of all its equivalent wavevectors together. The modes nearest Γ also stand for the longer waves that the mesh misses, so their shares, and those of the lowest frequencies, depend on the mesh.", "Tunnelling between branches is in the conductivity, and is left out of the shares of the heat and of the medians.", "The grains' walls are taken to scatter every phonon. The values by axis within one grain have the bulk crystal's tunnelling.", "Wavevectors q are in the reciprocal axes of the conventional cell.", "The values leave out spin–orbit coupling.", "The remaining notes are on the crystal's structure and ground state.", "The gap in r²SCAN is typically 20 to 30% too narrow, by our tests."], "structure": {"cell": {"a": 6.532, "b": 5.856, "c": 5.329}, "sites": [["Mg", "4b", 0.249, 0.1658, 0], ["Sn", "2a", 0, 0.3462, 0.4962], ["Ge", "2a", 0, 0.6665, 0.9935], ["N", "2a", 0, 0.364, 0.1066], ["N", "2a", 0, 0.6693, 0.6445], ["N", "4b", 0.2337, 0.824, 0.1063]], "relaxed_in": "r²SCAN", "starting_structure": "a calculated one from the Alexandria database"}, "values": {"conductivity_W_per_m_K": 23, "conductivity_by_axis_W_per_m_K": {"a": 26, "b": 18, "c": 24}, "isotopically_pure_conductivity_W_per_m_K": 24, "conductivity_in_100_nm_grains_W_per_m_K": 10, "conductivity_by_axis_within_one_100_nm_grain_W_per_m_K": {"a": 13, "b": 6.7, "c": 11}, "frequency_below_which_heat_is_carried_in_100_nm_grains_cm-1": {"50%": 107, "90%": 291}, "percent_of_heat_by_the_lowest_three_branches_in_100_nm_grains": 59, "lattice_thermal_diffusivity_mm2_per_s": 7.7, "isochoric_heat_capacity_MJ_per_m3_K": 2.95, "heat_carriers": {"median_free_path_nm": 130, "median_speed_km_per_s": 3.7, "median_lifetime_ps": 32, "percent_of_heat_capacity_that_carries_half_the_heat": 0.55}, "frequency_below_which_heat_is_carried_cm-1": {"50%": 71, "90%": 221}, "percent_of_heat_by_frequency_cm-1": {"0 to 50": 25, "50 to 100": 46, "100 to 150": 14, "150 to 200": 3, "200 to 250": 4, "250 to 300": 4, "over 300": 4}, "percent_of_heat_by_branch": {"1": 30, "2": 30, "3": 20, "4": 3, "5": 2, "6": 2, "7 to 48": 13}, "modes_that_carry_the_most_heat": [{"branch": 3, "at": "q = (0, 0, 1/9)", "equivalent_wavevectors": 2, "frequency_cm-1": 55, "speed_km_per_s": 7.6, "lifetime_ps": 71, "percent_of_heat": 2.9}, {"branch": 2, "at": "q = (0, 1/7, 0)", "equivalent_wavevectors": 2, "frequency_cm-1": 33, "speed_km_per_s": 4.0, "lifetime_ps": 210, "percent_of_heat": 2.8}, {"branch": 3, "at": "q = (1/7, 0, 0)", "equivalent_wavevectors": 2, "frequency_cm-1": 56, "speed_km_per_s": 7.5, "lifetime_ps": 67, "percent_of_heat": 2.8}, {"branch": 2, "at": "q = (1/7, 0, 0)", "equivalent_wavevectors": 2, "frequency_cm-1": 28, "speed_km_per_s": 3.8, "lifetime_ps": 250, "percent_of_heat": 2.7}, {"branch": 2, "at": "q = (0, 0, 1/9)", "equivalent_wavevectors": 2, "frequency_cm-1": 27, "speed_km_per_s": 3.8, "lifetime_ps": 270, "percent_of_heat": 2.7}, {"branch": 3, "at": "q = (0, 1/7, 0)", "equivalent_wavevectors": 2, "frequency_cm-1": 59, "speed_km_per_s": 6.9, "lifetime_ps": 63, "percent_of_heat": 2.6}, {"branch": 2, "at": "q = (1/7, 1/7, 1/9)", "equivalent_wavevectors": 8, "frequency_cm-1": 55, "speed_km_per_s": 4.1, "lifetime_ps": 65, "percent_of_heat": 2.6}, {"branch": 1, "at": "q = (1/7, 0, 1/9)", "equivalent_wavevectors": 4, "frequency_cm-1": 39, "speed_km_per_s": 3.9, "lifetime_ps": 130, "percent_of_heat": 2.4}], "heat_capacity_weighted_anharmonic_linewidth_percent_of_frequency": 0.96, "cubic_forces_at_classical_thermal_displacements_percent_of_harmonic": 21, "four_phonon_percent_of_heat_carrying_phonons_scattering": 5, "tunnelling_percent_of_conductivity": 1}, "ground_state": {"method": "r²SCAN", "program": "dft", "energy_above_hull_meV_per_atom": 19, "magnetic_order": "none"}, "notes_on_the_results": {"notes": ["The conductivity would be 5% higher without four-phonon scattering, and 1% lower in the relaxation-time approximation.", "Our own correction for the longest sound waves, which phono3py's mesh samples poorly, gives 17% of the conductivity.", "By the fitted force constants, the lowest optical mode at Γ is 108 cm⁻¹, moving the atoms mostly along a, with 65% of its kinetic energy on Sn, 24% on Ge and 10% on N; and the lowest mode of the waves that double the cell, at q = (0, 1/2, 0), is 73 cm⁻¹, moving the atoms mostly along a, with 51% of its kinetic energy on Sn, 25% on Ge and 15% on N.", "A separate calculation of its harmonic spectrum, by frozen waves, found no imaginary mode at its own wavevectors."]}, "run_times": {"this_property": ["Drawing of randomly displaced supercells: 3 s on 4 vCPUs (AMD EPYC).", "r²SCAN single point, 80 runs: from 8 s (64 atoms, 6 k-points) to 39 s (80 atoms, 18 k-points) on 16 vCPUs (AMD EPYC), summing to 20 min.", "r²SCAN single point, 10 runs (48 atoms): from 25 s (9 k-points) to 72 s (2×2×2 k-mesh) on 4 vCPUs, summing to 9.8 min.", "r²SCAN DFPT permittivity and Born charges with their ground state (16 atoms, 72 k-points, further k-points of its own for the field's response): 41 s on 16 vCPUs (AMD EPYC).", "phono3py and FourPhonon, phonon Boltzmann transport with three-phonon scattering and randomly sampled four-phonon processes, after a fit of force constants to given forces (16 atoms, 441 three-phonon q-points): 2.8 min on 16 vCPUs (Intel Xeon).", "Together these used 6.9 vCPU-hours."]}}